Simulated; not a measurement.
{"formula": "La2PtCuGe4", "space_group": "Amm2", "property": "orbital make-up of the electronic states", "method": {"name": "r²SCAN, with Löwdin's projections of the states", "program": "our DFT code", "known_error": "In our tests on 61 crystals, our DFT code and VASP agreed within 0.05 eV on a centre and 1 point on a share nine times in ten, but another choice of orbitals often changes a share by 10 to 60% of itself, and typically moves a centre by 0.1 eV, or by 0.3 for an early metal's d and 0.7 for a metal's p."}, "notes": ["Our DFT code projects the states on free atoms' orbitals, made orthogonal by Löwdin's method, and our own script averages over energy, so counts and shares are approximate.", "A shell's centre is the mean energy of the middle 80% of its filled states, over all its element's atoms, and its marks are the means around their 10% and 90% points. Its count includes its share of the bonds, so a formally empty shell has one too.", "Energies are from the Fermi level, and states are counted down to −12 eV, or −17 for La 5d, Ge 4s and Ge 4p. A shell may have gaps between its marks, so its centre is a mean and needn't be a level. Weight in a distant band can pull a mark far out, and the centre too.", "Densities of states are of both spins, and are converged to about 5%, except beside narrow peaks and in dips. Those at the Fermi level are averaged over about 0.1 eV, so beside a steep edge they take in its tail.", "The rest of the states lies in shells that aren't named, such as most elements' outer s, or in no orbital, as between the atoms. Most metals' empty p shells aren't projected on, so their neighbours' counts and shares take in part of that weight.", "The d shell of La is wide enough to take in part of the neighbours' states, so its weight in the filled states and at the Fermi level can be too high.", "The f shell of La is empty in the free atom, so its count is mixed in from other states, and its weight in the filled states and at the Fermi level depends much on the projection.", "These states are calculated without spin–orbit coupling, which would split Pt 5d."], "values": {"filled_shells": {"La 5d": {"electrons_per_atom": 2.1, "centre_eV": -2.72, "lower_mark_eV": -8.4, "upper_mark_eV": -0.5}, "La 4f": {"electrons_per_atom": 0.2, "centre_eV": -1.81, "lower_mark_eV": -5.6, "upper_mark_eV": -0.2}, "Pt 5d": {"electrons_per_atom": 8.9, "centre_eV": -4.2, "lower_mark_eV": -6.1, "upper_mark_eV": -2.1}, "Cu 3d": {"electrons_per_atom": 9.7, "centre_eV": -3.65, "lower_mark_eV": -4.4, "upper_mark_eV": -2.6}, "Ge 4s": {"electrons_per_atom": 1.4, "centre_eV": -8.84, "lower_mark_eV": -10.9, "upper_mark_eV": -3.1}, "Ge 4p": {"electrons_per_atom": 2.8, "centre_eV": -3.24, "lower_mark_eV": -7.0, "upper_mark_eV": -0.9}}, "states_at_the_fermi_level_per_eV_per_atom": 0.31, "mean_states_per_eV_per_atom_in_ranges_from_the_fermi_level": {"−1.5 to 0 eV": 0.46, "−0.3 to 0 eV": 0.3, "0 to 0.3 eV": 0.33, "0 to 1.5 eV": 0.38}, "shares_at_the_fermi_level_percent": {"Ge 4p": 39, "La 5d": 27, "Pt 5d": 8, "Ge 4s": 8, "La 4f": 7, "Cu 3d": 5, "the rest": 6}, "states_at_the_fermi_level_per_eV_per_atom_of_its_element": {"La 5d": 0.34, "La 4f": 0.093, "Pt 5d": 0.21, "Cu 3d": 0.12, "Ge 4s": 0.048, "Ge 4p": 0.25}}, "structure": {"cell": {"a": 4.353, "b": 4.403, "c": 17.265}, "sites": [["La", "2a", 0, 0, 0], ["La", "2b", 0.5, 0, 0.215], ["Pt", "2a", 0, 0, 0.7917], ["Cu", "2b", 0.5, 0, 0.4338], ["Ge", "2a", 0, 0, 0.3623], ["Ge", "2a", 0, 0, 0.6484], ["Ge", "2b", 0.5, 0, 0.572], ["Ge", "2b", 0.5, 0, 0.8637]], "relaxed_in": "r²SCAN", "starting_structure": "a calculated one from the Open Quantum Materials Database"}, "ground_state": {"method": "r²SCAN", "program": "our DFT code", "energy_above_hull_meV_per_atom": 2, "magnetic_order": "none"}, "notes_on_the_results": {"notes": ["Within 1.5 eV of the Fermi level the density of states, per eV and atom and averaged over about 0.1 eV, is highest (0.63) at −1.30 eV. Within 1.5 eV of the Fermi level it is lowest (0.27) at +0.50 eV."]}, "run_times": {"this_property": ["Our DFT code, r²SCAN single point with density of states (8 atoms, 8×8×8 k-mesh, 3,840-point k-mesh for the density of states): 64 s on 16 vCPUs (AMD EPYC)."]}}